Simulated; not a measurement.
{"formula": "CoNiIr4", "space_group": "Cmc2_1", "property": "magnetic ground state among collinear orders", "method": {"name": "r²SCAN", "program": "dft", "known_error": "On metals of V to Ni other than oxides and halides in our tests, it told rightly whether a magnet has a net moment or is an antiferromagnet in 82 of 96, made strong magnets' net moments 14% too large on average, and gave moments to 13 of 22 that have no magnetic order. Its competing phases and elements may have used any of our builds. Put on one zero, their energies agreed within 0.13 meV per atom in nine of ten, but about one magnetic run in fifty ended in another state."}, "notes": ["The moments are spins alone, and a site's is that within a sphere whose radius is about 0.4 of its atom's shortest bond.", "A label such as Ir2 counts that element's sites, in the structure's order.", "The values with spin–orbit coupling rest on a further run, with no atom moved and the spins started along c. All the others leave it out.", "r²SCAN puts the magnetic metals Cr, Fe and Co too low in energy beside many of their compounds, so one that has been made can seem unstable, most of all where that element is among its competing phases.", "Plain r²SCAN's moments in the antiferromagnetic metals that we tested were about right where the measured ones are large, but 1 to 2 μB too high where those are about 2 μB or less. Plain r²SCAN also gives moments, small or large, to many metals that have no magnetic order."], "caution": "Some of these results are doubtful; see the notes after them.", "values": {"magnetic_order": "antiferromagnetic", "kind_of_order_is_decided_in_this_method": true, "net_moment_μB_per_formula_unit": 0.0, "site_moments_μB": {"Co": [1.92, -1.92], "Ni": [0.42, -0.42], "Ir2": [0.08, -0.08], "Ir3": [0.1, -0.1], "Ir4": [0.08, -0.08]}, "with_spin_orbit": {"sizes_of_spin_moments_μB": {"Co": 1.88, "Ni": 0.37}}, "without_it_on_the_same_k_points": {"sizes_of_spin_moments_μB": {"Co": 1.9, "Ni": 0.36}}, "list_of_orders": [{"order": "the ground state's order (spins opposed in none of the Co–Co pairs at 3.75 Å, none at 4.62 Å, all at 5.30 Å and all at 5.87 Å)", "energy_meV_per_magnetic_atom": -34}, {"order": "spins opposed in none of the Co–Co pairs at 3.75 Å, half at 4.62 Å, half at 5.30 Å and all at 5.87 Å", "energy_meV_per_magnetic_atom": -30}, {"order": "spins opposed in none of the Co–Co pairs at 3.75 Å, all at 4.62 Å, all at 5.30 Å and none at 5.87 Å", "energy_meV_per_magnetic_atom": -27}, {"order": "spins opposed in half of the Co–Co pairs at 3.75 Å, 3/4 at 4.62 Å, all at 5.30 Å and 1/4 at 5.87 Å", "energy_meV_per_magnetic_atom": -27}, {"order": "spins opposed in all of the Co–Co pairs at 3.75 Å, half at 4.62 Å, all at 5.30 Å and half at 5.87 Å", "energy_meV_per_magnetic_atom": -3.2}, {"order": "parallel spins", "energy_meV_per_magnetic_atom": 0}]}, "structure": {"cell": {"a": 3.75, "b": 11.136, "c": 7.573}, "sites": [["Co", "4a", 0, 0.1653, 0], ["Ni", "4a", 0, 0.3342, 0.2497], ["Ir", "4a", 0, 0.0009, 0.7498], ["Ir", "4a", 0, 0.1712, 0.4995], ["Ir", "4a", 0, 0.3308, 0.7514], ["Ir", "4a", 0, 0.4997, 0.5002]], "relaxed_in": "r²SCAN", "starting_structure": "a calculated one from the Alexandria database"}, "ground_state": {"method": "r²SCAN", "program": "dft", "energy_above_hull_meV_per_atom": 57}, "notes_on_the_results": {"notes": ["By their coarse meshes of k-points, the list's energies can be several meV off.", "Spins are parallel out to 4.63 Å, and opposed in all of the Co–Co pairs at 5.28 Å and in all at 5.88 Å. The spins form alternating (101) layers, 1.7 Å apart.", "This is the lowest state found from 13 collinear starts. The list's distances and energies, per Co, are from rougher runs with fewer k-points, on the structure relaxed from parallel spins. With the two compared states relaxed and with the full k-points, this state lies 41 meV per Co below parallel spins. The list leaves out further states, from −26 up."]}}